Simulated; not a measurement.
{"formula": "Bi2Ga4O9", "space_group": "Pbam", "property": "relaxed structure and ground state", "method": {"name": "PBEsol", "program": "dft", "in_general": "The crystal is relaxed with density functional theory in a plane-wave PAW code, using PBEsol, a GGA functional, with spin. DFT starts from a learned potential's guess (PET-MAD or PET-OMat) where that lies near the starting structure, and from the starting structure too where the guess goes far. A few collinear magnetic orders are tried wherever a moment survives, and the relaxation keeps the starting symmetry unless such an order lowers it. All this is at 0 K, for perfectly ordered crystals, without zero-point energy, spin–orbit coupling, a Hubbard U or long-range dispersion forces.", "caveats": ["Spin–orbit coupling, which is left out, may narrow this gap. In our tests on 266 insulators with bismuth, pooled over methods from PBE and r²SCAN to hybrids and G₀W₀, it took 0.45 eV off the gap in the median, and up to 1.7."]}, "values": {"volume_Å3_per_atom": 13.02, "density_g_per_cm3": 7.15, "formation_energy_eV_per_atom": -1.715, "band_gap_eV": 2.86, "least_direct_gap_eV": 2.88, "magnetic_order": "none"}, "structure": {"cell": {"a": 7.908, "b": 8.34, "c": 5.922}, "sites": [["Bi", "4g", 0.1722, 0.3281, 0], ["Ga", "4e", 0, 0, 0.2577], ["Ga", "4h", 0.1481, 0.6646, 0.5], ["O", "2d", 0, 0.5, 0.5], ["O", "4g", 0.1504, 0.0663, 0], ["O", "4h", 0.1315, 0.0937, 0.5], ["O", "8i", 0.1281, 0.7919, 0.2415]], "relaxed_in": "PBEsol", "starting_structure": "a measured one from the Crystallography Open Database", "before_relaxation": {"space_group": "Pbam", "cell": {"a": 7.93, "b": 8.305, "c": 5.898}, "sites": [["Bi", "4g", 0.1744, 0.3284, 0], ["Ga", "4e", 0, 0, 0.2588], ["Ga", "4h", 0.1482, 0.6622, 0.5], ["O", "2d", 0, 0.5, 0.5], ["O", "4g", 0.1471, 0.0722, 0], ["O", "4h", 0.1341, 0.0935, 0.5], ["O", "8i", 0.1305, 0.7922, 0.2432]]}}, "measured": ["Measured at 300 K: a = 7.930 Å, b = 8.305 Å and c = 5.898 Å (Liu et al., Inorganic Chemistry, 2015; COD 4342602). The relaxed volume is 0.6% larger. In the measured cell, the relaxed fractional coordinates put every atom within 0.06 Å of its measured place."], "notes_on_the_results": {"notes": ["Relaxed Bi₂Ga₄O₉: space group Pbam, 30 atoms in the primitive cell, 13.02 Å³ per atom, 7.15 g/cm³", "Neighbours: Bi has 6 O (4 at 2.15 to 2.43 and 2 at 2.95 Å). Ga1 has 6 O (2 at 1.94 and 4 at 2.01 Å) [GaO₆ octahedron, angles 81 to 98°]. Ga2 has 4 O (1 at 1.80, 1 at 1.84 and 2 at 1.87 Å) [GaO₄ tetrahedron, angles 105 to 112°]. O1 has 2 Ga at 1.80 Å (180° apart). O2 has 2 Ga at 2.01 Å and 2 Bi at 2.19 and 2.43 Å. O3 has 3 Ga (1 at 1.84 and 2 at 1.94 Å). O4 has 2 Ga at 1.87 and 2.01 Å and 2 Bi at 2.15 and 2.95 Å. The shortest Ga–Ga distance is 2.87 Å, Bi–Ga 3.33 Å and Bi–Bi 3.95 Å.", "Formation energy: −1.715 eV per atom, from rhombohedral Bi (space group R-3m), α-Ga (space group Cmce) and O₂ molecules.", "Magnetism: no moments survive from a start with parallel spins.", "Band gap (PBEsol): 2.86 eV, indirect, from a point near k = (0, 0.22, 0) to the zone-boundary point k = (0, 0, 0.5). The least direct gap is 2.88 eV, at the zone-boundary point k = (0, 0, 0.5). Spin–orbit coupling, which is left out, may narrow this gap. In our tests on 266 insulators with bismuth, pooled over methods from PBE and r²SCAN to hybrids and G₀W₀, it took 0.45 eV off the gap in the median, and up to 1.7. Here k is in the reciprocal axes of the conventional cell."]}, "run_times": {"this_calculation": ["PBEsol single point, 2 runs (30 atoms): 14 s (24 k-points, spin-polarised) and 19 s (120 k-points) on 4 vCPUs (AMD EPYC).", "PBEsol relaxation (30 atoms, 24 k-points, 5 steps): 17 s on 4 vCPUs (AMD EPYC).", "PBEsol single point with band energies (30 atoms, 24 k-points, bands at 56 k-points): 11 s on 16 vCPUs (AMD EPYC).", "PBEsol single point with band energies, 2 runs (30 atoms, 24 k-points): 10 s (bands at 7 k-points) and 14 s (bands at 22 k-points) on 4 vCPUs (AMD EPYC).", "Together these used 7.9 vCPU-minutes."]}}